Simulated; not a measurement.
{"material": "amorphous Si₉₀Ge₁₀ oxide", "nominal_atomic_percent": {"Ge": 3.33, "O": 66.67, "Si": 30.0}, "how_its_cells_were_made": "The learned potential PET-MAD-S 1.6 cooled 6 melts of about 100 atoms (starting temperature 4200 to 4500 K) at 93 to 99 K/ps, with its pressure corrected to DFT's, to 45% of their starting temperature, and then to 300 K in a few ps. VASP, in r²SCAN+rVV10 without spin, then relaxed each glass's atoms and volume at 0 K. Springs kept the hot anions from pairing. So fast a quench leaves more disorder than a real glass has, and the composition may really crystallise or unmix.", "cell": "Number 2 of 6. One cell's values scatter about the glass's.", "atoms_in_the_cell": {"Ge": 4, "O": 68, "Si": 30}, "structure": {"method": "A learned potential's quench, last relaxed in r²SCAN+rVV10 by our DFT code.", "cubic_cell_side_angstrom": 11.719, "positions_angstrom": {"Ge": [[0.68, 3.27, 6.36], [6.57, 9.22, 1.07], [11.48, 2.53, 0.11], [2.5, 3.92, 2.63]], "O": [[11.05, 10.42, 1.72], [6.74, 1.71, 0.61], [9.48, 9.18, 4.35], [2.36, 7.2, 9.58], [11.33, 8.68, 11.52], [4.76, 7.36, 8.58], [6.92, 0.94, 3.08], [10.43, 5.58, 3.01], [2.21, 2.22, 2.13], [5.64, 3.87, 11.38], [6.46, 0.57, 5.64], [1.97, 9.78, 5.98], [0.51, 0.58, 9.56], [1.99, 2.74, 5.33], [3.6, 5.01, 8.88], [9.3, 4.65, 5.19], [4.44, 8.81, 5.71], [3.04, 1.46, 9.23], [0.98, 4.58, 3.1], [8.79, 0.13, 1.46], [11.13, 3.99, 0.98], [1.43, 2.51, 11.3], [10.12, 8.02, 2.06], [11.3, 10.35, 7.05], [3.72, 4.09, 3.82], [1.48, 9.42, 8.54], [4.44, 6.27, 11.0], [3.0, 4.23, 0.95], [11.54, 7.38, 9.28], [10.78, 6.82, 5.38], [10.49, 3.04, 3.43], [2.86, 9.28, 3.66], [10.44, 2.22, 10.43], [4.01, 11.28, 5.1], [7.34, 7.27, 8.95], [3.84, 4.49, 6.34], [8.67, 11.48, 4.72], [6.95, 9.42, 5.02], [4.47, 2.09, 5.41], [5.59, 7.34, 3.88], [10.83, 2.62, 5.99], [8.76, 9.99, 6.9], [10.28, 11.4, 11.09], [6.0, 5.22, 7.82], [4.04, 1.87, 0.21], [5.6, 1.44, 9.99], [1.18, 7.28, 7.09], [0.74, 4.98, 6.11], [1.06, 2.7, 7.97], [9.97, 9.4, 9.21], [6.32, 10.93, 1.09], [5.44, 5.78, 1.66], [1.49, 7.11, 4.5], [1.73, 0.17, 7.37], [6.45, 7.35, 6.45], [9.8, 0.19, 8.57], [7.1, 8.72, 11.2], [11.2, 1.25, 1.26], [9.27, 7.31, 10.67], [8.37, 2.3, 4.88], [3.25, 6.93, 2.6], [4.95, 2.89, 8.04], [0.99, 8.31, 2.1], [7.04, 6.06, 11.31], [8.52, 6.9, 3.92], [4.75, 0.4, 7.54], [5.11, 8.41, 1.49], [7.71, 8.9, 2.33]], "Si": [[2.1, 7.91, 3.22], [4.89, 0.63, 5.93], [1.19, 10.37, 7.25], [7.67, 7.33, 10.54], [10.64, 0.68, 9.87], [4.86, 7.1, 2.44], [9.75, 5.99, 4.42], [11.2, 4.24, 2.59], [3.78, 6.48, 9.54], [9.74, 3.12, 4.88], [8.94, 8.27, 3.13], [9.94, 10.4, 7.93], [3.32, 9.82, 5.12], [4.58, 1.49, 8.73], [7.59, 0.93, 4.56], [3.5, 3.34, 5.25], [1.22, 7.81, 8.61], [10.32, 11.65, 0.98], [2.69, 2.63, 0.6], [10.51, 8.22, 10.19], [1.58, 1.27, 8.56], [0.63, 6.55, 5.76], [5.87, 8.22, 5.22], [8.45, 10.0, 5.3], [5.53, 2.25, 11.41], [4.61, 4.41, 7.76], [7.21, 0.48, 1.56], [6.16, 6.84, 7.94], [11.34, 8.85, 1.42], [5.6, 5.45, 0.07]]}}, "density": {"method": "The volume that VASP's r²SCAN+rVV10 gave after the learned potential's quench.", "known_error": "It was 4% from the measured density (root mean square) in 45 oxide glasses and dense films.", "g_per_cm3": 2.29}, "thermal_conductivity": {"method": "Calculated by the harmonic theory of Allen and Feldman, in r²SCAN+rVV10 without spin, by our plane-wave PAW DFT code. That relaxed the cell's atoms again at its volume, to 0.003 eV/Å, and found its force constants by perturbation theory, at 500 eV and Γ. They were interpolated to 4×4×4 wavevectors, with the long-ranged forces of the Born charges. A mode's diffusivity sums its couplings to the others by the heat flux, and we gave that sum's delta function a Gaussian's standard deviation of 1.5 meV, which is four spacings of the lower half of the modes. The modes have Bose–Einstein statistics, and the structure is frozen at every temperature. Anharmonicity, the long free paths of sound waves, any electrons' heat and a film's interfaces are left out.", "known_error": "It usually reads low, and it failed its check on films. For about 55 bulk oxide glasses at room temperature, it gave a median 0.8 of the measured value, and 0.65 to 1.1 for eight in ten. About a quarter of those were measured as diffusivities, which we multiplied by our own heat capacities. For 19 oxide and nitride films the median was 0.8 too, but that range was 0.5 to 1.6, and it predicted the changes between one laboratory's films no better than assuming none. In–Zn and In–Ga–Zn oxides read 0.45 to 0.75, and no oxide of Hf or Zr could be checked. Other temperatures are nearly unchecked, and the cold values can be much lower still, as Si₃N₄'s was at 100 K.", "at_300_k_w_per_m_k": 0.807, "along_x_y_and_z_at_300_k_w_per_m_k": [0.814, 0.729, 0.878], "by_temperature_w_per_m_k": {"100 K": 0.413, "150 K": 0.57, "200 K": 0.676, "250 K": 0.751, "300 K": 0.807, "400 K": 0.884, "500 K": 0.932, "600 K": 0.964}}, "dielectric_response": {"method": "Perturbation theory in r²SCAN+rVV10 by our DFT code, on a shifted 2×2×2 mesh, with the ions' part from the harmonic modes at Γ. One soft mode can dominate that part in a cell.", "known_error": "These weren't themselves checked against measurements. In 356 oxide cells both constants were a median 2% above those of a method in VASP, whose static constant erred by about 25% against measured oxides. That one was 1.6 to 1.8 times too high for five of nine films with much La or Zr, and only 0.4 to 0.6 of the four highest measured constants, those of Nb₂O₅, SrTa₂O₆, LaLuO₃ and a bismuth borate.", "electronic_dielectric_constant": 2.12, "static_dielectric_constant": 3.72, "mean_born_charges_e": {"Ge": 3.03, "O": -1.59, "Si": 3.2}}, "run_times": ["r²SCAN+rVV10 relaxation, perturbation theory with a field and Allen–Feldman sums in our DFT code (102 atoms): 471 s on 16 vCPUs (AMD EPYC)."]}